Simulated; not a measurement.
{"series": "the reactions of one O vacancy (at O76, a vacancy of O) in a stack of amorphous Al₂O₃ on amorphous InGaZnO₄, by the reagent", "what_changes": "the reagent", "about": "These values are gathered from the members' own records, and the series may have further members that aren't given here. A pair of members is compared in the methods that have both. The methods disagree on it if two put it in opposite orders, each by more than any stated margin, and it's otherwise too close to tell if one is within that margin. Signs are counted likewise. A percentage is null where the mean size is within the margin. Agreement between methods doesn't show that they're right.", "quantities": [{"quantity": "the barrier from the start, in eV", "methods_and_checks": [{"for": ["H that leaves", "a proton that strips its H"], "about": "Plane-wave PAW DFT, with waves that fade out about a cutoff of 510 eV and end at 561, the one k-point (¼, ¼, ¼) and 0.01 eV of Gaussian smearing. A learned potential proposed each route, and r²SCAN and HSE06 each relaxed its ends and its elastic band, unless a member's note says otherwise. The other hybrids are single points on HSE06's path, and the other functionals on r²SCAN's. Each member has its own lowest route, so the partner atoms can differ, as well as what the series changes. A route has a start and an end. Each is this route's own local minimum, with the reactants or the products side by side, and their lowest form can lie well under it. Against 10 measured activation energies of H₂'s reaction with dangling bonds and of the H's loss, with zero-point terms, HSE06 was 0.35 eV off on average (16% of their size). That missed our marks, but beat predicting no change between like cases. The others' mean misses were: HISS 0.36 eV (17%), r²SCAN 0.39 eV (18%). At the Si and Ge of a channel, its barriers counted from H₂ in the gas were on average 0.33 eV too low (21%), and its energies to free an H atom 0.48 eV too high (18%). Some of the measured barriers count from H₂ dissolved in the oxide, which could move that first error by 0.1 eV (6%) either way. Those are all in Si, SiGe, SiC or SiO₂, and no other material's, passivant's or step's energy was checked."}, {"for": ["H₂"], "about": "Plane-wave PAW DFT, with waves that fade out about a cutoff of 510 eV and end at 561, the one k-point (¼, ¼, ¼) and 0.01 eV of Gaussian smearing. A learned potential proposed each route, and r²SCAN and HSE06 each relaxed its ends and its elastic band, unless a member's note says otherwise. The other hybrids are single points on HSE06's path, and the other functionals on r²SCAN's. Each member has its own lowest route, so the partner atoms can differ, as well as what the series changes. A route has a start and an end. Each is this route's own local minimum, with the reactants or the products side by side, and their lowest form can lie well under it. A site alone was relaxed once from the clean stack's structure, with no search for lower forms. Against 10 measured activation energies of H₂'s reaction with dangling bonds and of the H's loss, with zero-point terms, HSE06 was 0.35 eV off on average (16% of their size). That missed our marks, but beat predicting no change between like cases. The others' mean misses were: HISS 0.36 eV (17%), r²SCAN 0.39 eV (18%). At the Si and Ge of a channel, its barriers counted from H₂ in the gas were on average 0.33 eV too low (21%), and its energies to free an H atom 0.48 eV too high (18%). Some of the measured barriers count from H₂ dissolved in the oxide, which could move that first error by 0.1 eV (6%) either way. Those are all in Si, SiGe, SiC or SiO₂, and no other material's, passivant's or step's energy was checked."}], "members": [{"member": "H that leaves", "note": "The step is H in the O vacancy → the vacancy + H on a nearby anion, in a cell of charge +1. In HSE06 the program warned that the band's barrier is doubtful. In HSE06 and r²SCAN the program warned that an end may lie above its minimum, which would make the barrier from it too low. In HSE06 and r²SCAN an atom over 5 Å away moves by over 0.4 Å between the ends, so the energies may include a change in the stack itself. In HSE06 no point of the path is higher than its end, which stands for the top. In HSE06 the path from the end has to climb at least 0.47 eV out of a well past the top, which is more than its barrier. So no rate is given that way. In HSE06 the path passes a well of at least 0.47 eV, so it is more than one step, and only one of its tops was climbed. In HSE06 the path dips at least 0.15 eV under its start on that side of the top, so the barrier from that dip is higher. In r²SCAN the end lies under 0.03 eV below the top, and so is hardly a minimum. In r²SCAN the path from the end has to climb at least 0.41 eV out of a well past the top, which is more than its barrier. So no rate is given that way. In r²SCAN the path passes a well of at least 0.41 eV, so it is more than one step, and only one of its tops was climbed. In r²SCAN another route's end, with the products placed otherwise, lies 0.33 eV under this one's, so the barrier from there is that much higher. The two paths differ in whether O82–Al176, In21–O72, Zn46–O92 and O82–Al149 change, so some of the functionals' spread may come from that.", "HSE06": 0.86, "HISS": 1.22, "r²SCAN": 0.87}, {"member": "H₂", "note": "The step is the O vacancy + H₂ → 2 H on its cations. In HSE06 the path passes a well of at least 0.52 eV, so it is more than one step, and only one of its tops was climbed. In r²SCAN the path passes a well of at least 0.49 eV, so it is more than one step, and only one of its tops was climbed. The two paths differ in whether In22–O65, Ga9–O92 and Zn46–O136 change, so some of the functionals' spread may come from that.", "HSE06": 0.87, "HISS": 1.09, "r²SCAN": 0.81, "r²SCAN+rVV10": 0.8, "RPBE": 0.8}, {"member": "a proton that strips its H", "note": "The step is H in the O vacancy + H on a nearby anion → the vacancy + H₂, in a cell of charge +2. In HSE06 and r²SCAN the program warned that an end may lie above its minimum, which would make the barrier from it too low. In r²SCAN another route's start, with the reactants placed otherwise, lies 0.49 eV under this one's, so the barrier from there is that much higher. The two paths differ in whether Zn48–O67 changes, so some of the functionals' spread may come from that."}]}, {"quantity": "the reverse barrier, in eV", "methods_and_checks": [{"for": ["H that leaves", "a proton that strips its H"], "about": "Plane-wave PAW DFT, with waves that fade out about a cutoff of 510 eV and end at 561, the one k-point (¼, ¼, ¼) and 0.01 eV of Gaussian smearing. A learned potential proposed each route, and r²SCAN and HSE06 each relaxed its ends and its elastic band, unless a member's note says otherwise. The other hybrids are single points on HSE06's path, and the other functionals on r²SCAN's. Each member has its own lowest route, so the partner atoms can differ, as well as what the series changes. A route has a start and an end. Each is this route's own local minimum, with the reactants or the products side by side, and their lowest form can lie well under it. Against 10 measured activation energies of H₂'s reaction with dangling bonds and of the H's loss, with zero-point terms, HSE06 was 0.35 eV off on average (16% of their size). That missed our marks, but beat predicting no change between like cases. The others' mean misses were: HISS 0.36 eV (17%), r²SCAN 0.39 eV (18%). At the Si and Ge of a channel, its barriers counted from H₂ in the gas were on average 0.33 eV too low (21%), and its energies to free an H atom 0.48 eV too high (18%). Some of the measured barriers count from H₂ dissolved in the oxide, which could move that first error by 0.1 eV (6%) either way. Those are all in Si, SiGe, SiC or SiO₂, and no other material's, passivant's or step's energy was checked."}, {"for": ["H₂"], "about": "Plane-wave PAW DFT, with waves that fade out about a cutoff of 510 eV and end at 561, the one k-point (¼, ¼, ¼) and 0.01 eV of Gaussian smearing. A learned potential proposed each route, and r²SCAN and HSE06 each relaxed its ends and its elastic band, unless a member's note says otherwise. The other hybrids are single points on HSE06's path, and the other functionals on r²SCAN's. Each member has its own lowest route, so the partner atoms can differ, as well as what the series changes. A route has a start and an end. Each is this route's own local minimum, with the reactants or the products side by side, and their lowest form can lie well under it. A site alone was relaxed once from the clean stack's structure, with no search for lower forms. Against 10 measured activation energies of H₂'s reaction with dangling bonds and of the H's loss, with zero-point terms, HSE06 was 0.35 eV off on average (16% of their size). That missed our marks, but beat predicting no change between like cases. The others' mean misses were: HISS 0.36 eV (17%), r²SCAN 0.39 eV (18%). At the Si and Ge of a channel, its barriers counted from H₂ in the gas were on average 0.33 eV too low (21%), and its energies to free an H atom 0.48 eV too high (18%). Some of the measured barriers count from H₂ dissolved in the oxide, which could move that first error by 0.1 eV (6%) either way. Those are all in Si, SiGe, SiC or SiO₂, and no other material's, passivant's or step's energy was checked."}], "members": [{"member": "H that leaves", "note": "The step is H in the O vacancy → the vacancy + H on a nearby anion, in a cell of charge +1. In HSE06 the program warned that the band's barrier is doubtful. In HSE06 and r²SCAN the program warned that an end may lie above its minimum, which would make the barrier from it too low. In HSE06 and r²SCAN an atom over 5 Å away moves by over 0.4 Å between the ends, so the energies may include a change in the stack itself. In HSE06 no point of the path is higher than its end, which stands for the top. In HSE06 the path from the end has to climb at least 0.47 eV out of a well past the top, which is more than its barrier. So no rate is given that way. In HSE06 the path passes a well of at least 0.47 eV, so it is more than one step, and only one of its tops was climbed. In HSE06 the path dips at least 0.15 eV under its start on that side of the top, so the barrier from that dip is higher. In r²SCAN the end lies under 0.03 eV below the top, and so is hardly a minimum. In r²SCAN the path from the end has to climb at least 0.41 eV out of a well past the top, which is more than its barrier. So no rate is given that way. In r²SCAN the path passes a well of at least 0.41 eV, so it is more than one step, and only one of its tops was climbed. In r²SCAN another route's end, with the products placed otherwise, lies 0.33 eV under this one's, so the barrier from there is that much higher. The two paths differ in whether O82–Al176, In21–O72, Zn46–O92 and O82–Al149 change, so some of the functionals' spread may come from that.", "HSE06": 0.0, "HISS": 0.0, "r²SCAN": 0.02}, {"member": "H₂", "note": "The step is the O vacancy + H₂ → 2 H on its cations. In HSE06 the path passes a well of at least 0.52 eV, so it is more than one step, and only one of its tops was climbed. In r²SCAN the path passes a well of at least 0.49 eV, so it is more than one step, and only one of its tops was climbed. The two paths differ in whether In22–O65, Ga9–O92 and Zn46–O136 change, so some of the functionals' spread may come from that.", "HSE06": 0.88, "HISS": 1.29, "r²SCAN": 0.78, "r²SCAN+rVV10": 0.75, "RPBE": 0.4}, {"member": "a proton that strips its H", "note": "The step is H in the O vacancy + H on a nearby anion → the vacancy + H₂, in a cell of charge +2. In HSE06 and r²SCAN the program warned that an end may lie above its minimum, which would make the barrier from it too low. In r²SCAN another route's start, with the reactants placed otherwise, lies 0.49 eV under this one's, so the barrier from there is that much higher. The two paths differ in whether Zn48–O67 changes, so some of the functionals' spread may come from that.", "r²SCAN": 0.82}]}, {"quantity": "the reaction energy, in eV", "methods_and_checks": [{"for": ["H that leaves", "a proton that strips its H"], "about": "Plane-wave PAW DFT, with waves that fade out about a cutoff of 510 eV and end at 561, the one k-point (¼, ¼, ¼) and 0.01 eV of Gaussian smearing. A learned potential proposed each route, and r²SCAN and HSE06 each relaxed its ends and its elastic band, unless a member's note says otherwise. The other hybrids are single points on HSE06's path, and the other functionals on r²SCAN's. Each member has its own lowest route, so the partner atoms can differ, as well as what the series changes. A route has a start and an end. Each is this route's own local minimum, with the reactants or the products side by side, and their lowest form can lie well under it. Against 10 measured activation energies of H₂'s reaction with dangling bonds and of the H's loss, with zero-point terms, HSE06 was 0.35 eV off on average (16% of their size). That missed our marks, but beat predicting no change between like cases. The others' mean misses were: HISS 0.36 eV (17%), r²SCAN 0.39 eV (18%). At the Si and Ge of a channel, its barriers counted from H₂ in the gas were on average 0.33 eV too low (21%), and its energies to free an H atom 0.48 eV too high (18%). Some of the measured barriers count from H₂ dissolved in the oxide, which could move that first error by 0.1 eV (6%) either way. Those are all in Si, SiGe, SiC or SiO₂, and no other material's, passivant's or step's energy was checked."}, {"for": ["H₂"], "about": "Plane-wave PAW DFT, with waves that fade out about a cutoff of 510 eV and end at 561, the one k-point (¼, ¼, ¼) and 0.01 eV of Gaussian smearing. A learned potential proposed each route, and r²SCAN and HSE06 each relaxed its ends and its elastic band, unless a member's note says otherwise. The other hybrids are single points on HSE06's path, and the other functionals on r²SCAN's. Each member has its own lowest route, so the partner atoms can differ, as well as what the series changes. A route has a start and an end. Each is this route's own local minimum, with the reactants or the products side by side, and their lowest form can lie well under it. A site alone was relaxed once from the clean stack's structure, with no search for lower forms. Against 10 measured activation energies of H₂'s reaction with dangling bonds and of the H's loss, with zero-point terms, HSE06 was 0.35 eV off on average (16% of their size). That missed our marks, but beat predicting no change between like cases. The others' mean misses were: HISS 0.36 eV (17%), r²SCAN 0.39 eV (18%). At the Si and Ge of a channel, its barriers counted from H₂ in the gas were on average 0.33 eV too low (21%), and its energies to free an H atom 0.48 eV too high (18%). Some of the measured barriers count from H₂ dissolved in the oxide, which could move that first error by 0.1 eV (6%) either way. Those are all in Si, SiGe, SiC or SiO₂, and no other material's, passivant's or step's energy was checked."}], "members": [{"member": "H that leaves", "note": "The step is H in the O vacancy → the vacancy + H on a nearby anion, in a cell of charge +1. In HSE06 the program warned that the band's barrier is doubtful. In HSE06 and r²SCAN the program warned that an end may lie above its minimum, which would make the barrier from it too low. In HSE06 and r²SCAN an atom over 5 Å away moves by over 0.4 Å between the ends, so the energies may include a change in the stack itself. In HSE06 no point of the path is higher than its end, which stands for the top. In HSE06 the path from the end has to climb at least 0.47 eV out of a well past the top, which is more than its barrier. So no rate is given that way. In HSE06 the path passes a well of at least 0.47 eV, so it is more than one step, and only one of its tops was climbed. In HSE06 the path dips at least 0.15 eV under its start on that side of the top, so the barrier from that dip is higher. In r²SCAN the end lies under 0.03 eV below the top, and so is hardly a minimum. In r²SCAN the path from the end has to climb at least 0.41 eV out of a well past the top, which is more than its barrier. So no rate is given that way. In r²SCAN the path passes a well of at least 0.41 eV, so it is more than one step, and only one of its tops was climbed. In r²SCAN another route's end, with the products placed otherwise, lies 0.33 eV under this one's, so the barrier from there is that much higher. The two paths differ in whether O82–Al176, In21–O72, Zn46–O92 and O82–Al149 change, so some of the functionals' spread may come from that.", "HSE06": 0.86, "HISS": 1.22, "r²SCAN": 0.85}, {"member": "H₂", "note": "The step is the O vacancy + H₂ → 2 H on its cations. In HSE06 the path passes a well of at least 0.52 eV, so it is more than one step, and only one of its tops was climbed. In r²SCAN the path passes a well of at least 0.49 eV, so it is more than one step, and only one of its tops was climbed. The two paths differ in whether In22–O65, Ga9–O92 and Zn46–O136 change, so some of the functionals' spread may come from that.", "HSE06": -0.02, "HISS": -0.2, "r²SCAN": 0.03, "r²SCAN+rVV10": 0.05, "RPBE": 0.4}, {"member": "a proton that strips its H", "note": "The step is H in the O vacancy + H on a nearby anion → the vacancy + H₂, in a cell of charge +2. In HSE06 and r²SCAN the program warned that an end may lie above its minimum, which would make the barrier from it too low. In r²SCAN another route's start, with the reactants placed otherwise, lies 0.49 eV under this one's, so the barrier from there is that much higher. The two paths differ in whether Zn48–O67 changes, so some of the functionals' spread may come from that.", "HSE06": 0.38, "HISS": 0.46, "r²SCAN": 0.15}], "agreement": {"margin": 0.05, "all methods": {"on_each_member's_sign": {"agree": 2, "disagree": 1}, "on_each_pair's_order": {"agree": 3, "disagree": 0}}, "HISS against HSE06": {"on_each_member's_sign": {"agree": 2, "disagree": 0, "too_close_to_tell": 1}, "on_each_pair's_order": {"agree": 3, "disagree": 0}, "mean_difference": 0.0867, "mean_absolute_difference_as_percent_of_the_mean_size": 49.2, "mean_absolute_difference_in_changes_between_members_as_percent_of_their_mean_size": 61.4}, "r²SCAN against HSE06": {"on_each_member's_sign": {"agree": 2, "disagree": 0, "too_close_to_tell": 1}, "on_each_pair's_order": {"agree": 3, "disagree": 0}, "mean_difference": -0.0633, "mean_absolute_difference_as_percent_of_the_mean_size": 23.0, "mean_absolute_difference_in_changes_between_members_as_percent_of_their_mean_size": 31.8}}}]}